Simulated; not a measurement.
{"formula": "Ca2BiInO6", "space_group": "R-3", "property": "relaxed structure and formation energy", "method": {"name": "r²SCAN", "program": "dft", "known_error": "On oxides and halides in our tests, it missed measured formation enthalpies by 0.07 eV per atom and volumes by 1% on average. Its competing phases and elements may have used any of our builds. Put on one zero, their energies agreed within 0.13 meV per atom in nine of ten, but about one magnetic run in fifty ended in another state."}, "notes": ["A learned potential took the relaxation's first steps, and DFT finished it. No distortion of lower symmetry was looked for, except any that an order of spins or orbitals brings, so the crystal may be unstable against one.", "The values with spin–orbit coupling rest on a further run, with no atom moved. All the others leave it out. In our tests on four compounds of Pb, formation energies lay 0.12 eV per atom below measured enthalpies on average without the coupling, and 0.03 below with it.", "The hull is built from a list of measured and predicted phases of these elements, in the same method. Most of those were relaxed by a learned potential and then loosely by DFT, which in a few left the potential's cell as it was.", "Without spin–orbit coupling, which lowers free atoms of Tl, Pb, Bi and Po, the cohesive energy is too high.", "The gap of an oxide of Zn, Cd, In or tetravalent Sn in r²SCAN is often half the real one."], "values": {"formation_energy_eV_per_atom": -2.126, "energy_above_hull_meV_per_atom": 43, "cohesive_energy_eV_per_atom": 4.72, "band_gap_eV": 1.72, "gap_is_direct": false, "least_direct_gap_eV": 1.8, "density_g_per_cm3": 6.1, "volume_Å3_per_atom": 13.62, "magnetic_order": "none", "formation_energy_with_spin_orbit_eV_per_atom": -2.079, "band_gap_with_spin_orbit_eV": 1.74, "least_direct_gap_with_spin_orbit_eV": 1.81, "dimensions_of_bonding": 3, "is_polar": false, "nearest_neighbours_Å": {"Bi–O": 2.1, "In–O": 2.16, "Ca–O": 2.3}, "neighbours": {"Ca": "6 O (3 at 2.30 and 3 at 2.60 Å) [3 more O at 3.31 Å]", "Bi": "6 O at 2.10 Å [BiO₆ octahedron]", "In": "6 O at 2.16 Å [InO₆ octahedron, angles 84 to 96°]", "O": "1 Bi at 2.10 Å, 1 In at 2.16 Å and 2 Ca at 2.30 and 2.60 Å"}, "shortest_distances_of_other_pairs_Å": {"Ca–Bi": 3.24, "Ca–In": 3.44, "Ca–Ca": 3.76}, "lowest_mixture_of_other_formulas": [{"formula": "Ca4Bi2O9", "space_group": "P2_1/c", "share_of_atoms": 0.75, "formation_energy_eV_per_atom": -2.258, "structure_is_by_analogy": true}, {"formula": "In2O3", "space_group": "Ia-3", "share_of_atoms": 0.25, "formation_energy_eV_per_atom": -1.851, "structure_is_from": "the Materials Project"}], "energy_above_that_mixture_meV_per_atom": 30}, "structure": {"cell": {"a": 5.766, "c": 14.188}, "sites": [["Ca", "6c", 0, 0, 0.2281], ["Bi", "3a", 0, 0, 0], ["In", "3b", 0, 0, 0.5], ["O", "18f", 0.0183, 0.4055, 0.7549]], "relaxed_in": "r²SCAN", "before_relaxation": {"source": "a calculated one, made by putting other elements into a structure from the Materials Project or the Crystallography Open Database and relaxing it with the learned potential PET-OMat", "space_group": "R-3", "cell": {"a": 5.837, "c": 14.527}, "sites": [["Ca", "6c", 0, 0, 0.224], ["Bi", "3a", 0, 0, 0], ["In", "3b", 0, 0, 0.5], ["O", "18f", 0.0195, 0.4027, 0.7563]]}}, "notes_on_the_results": {"notes": ["Through its 6 O, Ca shares a face with 1 Bi, edges with 3 Ca and 3 In, and corners with 3 Bi. Through its 6 O, Bi shares faces with 2 Ca, and corners with 6 Ca and 6 In. Through its 6 O, In shares edges with 6 Ca, and corners with 6 Bi.", "The formation energy is relative to fcc Ca, rhombohedral Bi, tetragonal In and O₂ molecules.", "The crystal lies 43 meV per atom above another structure of this formula, one from Alexandria in space group P2_1/c. That structure has a formation energy of −2.169 eV per atom and 13.2 Å³ per atom, and is listed with 20 atoms in its primitive cell. On its own mesh of k-points, that structure's gap is 1.9 eV in r²SCAN.", "No moments survive from a start with parallel spins.", "The band gap is indirect, from the zone-boundary point k = (0, 0.5, 1) to Γ. The least direct gap lies at Γ. Here k is in the reciprocal axes of the conventional cell."]}, "run_times": {"relaxation_and_ground_state": ["r²SCAN single point, 3 runs (10 atoms): from 6 s (4×4×4 k-mesh, spin-polarised) to 12 s (7×7×7 k-mesh) on 4 vCPUs (AMD EPYC), summing to 25 s.", "r²SCAN relaxation (10 atoms, 4×4×4 k-mesh, 5 steps): 9 s on 4 vCPUs (AMD EPYC).", "r²SCAN single point with band energies, 2 runs (10 atoms, 4×4×4 k-mesh): 5 s (bands at 25 k-points) and 10 s (bands at 81 k-points) on 4 vCPUs (AMD EPYC).", "r²SCAN+SOC single point with band energies (10 atoms, 50 k-points, bands at 9 k-points): 14 s on 4 vCPUs (AMD EPYC).", "Together these used 4.2 vCPU-minutes."]}}